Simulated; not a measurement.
{"formula": "Ba2NpSnS6", "space_group": "P2_1/c", "property": "effective masses", "method": {"name": "r²SCAN+rVV10 without spin–orbit coupling or phonons, as the bare bands' conductivity masses, averaged over each edge's carriers at 300 K", "program": "The DFT code and BoltzTraP2 26.3.1", "known_error": "We have no test on magnets or on bands as narrow as its electrons', whose masses depend strongly on the functional, and whose real carriers often hop as small polarons."}, "notes": ["A carrier's mass is the harmonic mean over directions.", "The distance to the next band is the least at one k-point, among the states within 0.1 eV of the edge.", "A density-of-states mass is that of one band with both spins which would hold as many carriers.", "The moments are held in their order, which a real crystal may have lost at 300 K. Another order, even of nearly the same energy, can halve or double a heavy mass.", "In reality an actinide's 5f bands are much changed by spin–orbit coupling and by correlation, which are left out, so the figures for any edge that is made of them are only a rough guide.", "Coordinates of k are in the reciprocal axes of the conventional cell.", "The remaining notes are on the crystal's structure and ground state.", "A partly filled 5f shell has several states in r²SCAN, and a calculation can end in one that is up to 0.1 eV per atom above the lowest, with another gap and another ranking of the magnetic orders.", "The ground state's moments on neptunium are the spins alone, without the orbital moments that spin–orbit coupling brings. The real moments on neptunium, and their order, may be quite different, or they may vanish.", "r²SCAN puts the filled 5f levels of neptunium too high and the empty ones too low, so the real gap may be much wider than r²SCAN's.", "r²SCAN+rVV10 can choose the wrong magnetic order, or give one to a crystal that really has none."], "caution": "Some of these results are doubtful; see the notes after them.", "structure": {"cell": {"a": 7.101, "b": 7.247, "c": 12.361, "beta": 124.75}, "sites": [["Ba", "4e", 0.2664, 0.0584, 0.7517], ["Np", "2a", 0, 0, 0], ["Sn", "2d", 0.5, 0, 0.5], ["S", "4e", 0.179, 0.0074, 0.2552], ["S", "4e", 0.2485, 0.6992, 0.0394], ["S", "4e", 0.3402, 0.2093, 0.0386]], "relaxed_in": "r²SCAN+rVV10", "starting_structure": "a calculated one from the Alexandria database"}, "values": {"electron_mass_mₑ": 3.8, "electron_masses_by_direction_mₑ": {"at 15° from c": 1.9, "at 15° from the normal to the bc plane": 6.4, "along b": 8.1}, "electron_density_of_states_mass_mₑ": 2.6, "effective_density_of_conduction_states_at_300_K_per_cm3": 1e+20, "conduction_bottom_at": "zone-boundary point k = (0.5, 0, 0)", "distance_to_the_next_conduction_band_of_its_spin_eV": 0.0, "distance_to_the_conduction_bottom_of_the_other_spin_eV": 0.27, "hole_mass_mₑ": 2.9, "hole_masses_by_direction_mₑ": {"at 11° from the normal to the ab plane": 2.1, "along b": 3.5, "at 11° from a": 3.5}, "hole_density_of_states_mass_mₑ": 2.5, "effective_density_of_valence_states_at_300_K_per_cm3": 9.6e+19, "valence_top_at": "zone-boundary point k = (0.5, 0, 0)", "distance_to_the_next_valence_band_of_its_spin_eV": 0.0, "distance_to_the_valence_top_of_the_other_spin_eV": 0.53}, "ground_state": {"method": "r²SCAN+rVV10", "program": "dft", "energy_above_hull_meV_per_atom": 37, "magnetic_order": "ferromagnetic"}, "notes_on_the_results": {"notes": ["HSE06 puts the conduction bottom at zone-boundary point k = (0.5, 0.5, −0.5), so the electrons' masses may differ from these.", "The gap of these bands, 0.85 eV, is well under HSE06's, 1.85, so their edges may be other states than the real ones, or have other shapes."]}, "run_times": {"this_property": ["r²SCAN+rVV10 single point with band energies, 5 runs (20 atoms, 96 k-points, spin-polarised): from 4.1 min (bands at 33 k-points) to 16 min (bands at 320 k-points) on 16 vCPUs, summing to 44 min.", "BoltzTraP2, band interpolation and Boltzmann transport (20 atoms, 12 bands, 485 irreducible k-points): 4 s on 4 vCPUs (AMD EPYC).", "Together these used 12 vCPU-hours."]}}